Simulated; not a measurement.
{"formula": "Sr(N3)Cl", "space_group": "P2_1/m", "property": "refractive index and optical absorption", "method": {"name": "r²SCAN by independent particles, moved to HSE06's gap, without excitons, local fields, phonons or spin–orbit coupling", "program": "dft", "known_error": "In our tests on 54 crystals with direct gaps over 1.2 eV, it missed the refractive index measured below the gap by 3% on average, while Abbe numbers were about a quarter too high, and absorption near the edge was often only half the measured."}, "notes": ["Local fields, which are strong in a molecule or a molecular ion, would lower the index most along its bonds, and can halve the birefringence.", "The onsets rest on HSE06's gap, which is too narrow in such halides, and leave out excitons, which lower a real edge and so take back part of that error. In our tests on five, that gap lay from 1.5 eV under the measured edge of absorption to 0.3 above it.", "Coordinates of k are in the reciprocal axes of the conventional cell.", "The remaining notes are on the crystal's structure and ground state.", "r²SCAN makes azides too stable beside N₂. So an azide can seem stable though the real one would release energy by giving off N₂.", "The gap in r²SCAN is typically 20 to 30% too narrow, by our tests."], "structure": {"cell": {"a": 5.411, "b": 4.236, "c": 7.556, "beta": 101.09}, "sites": [["Sr", "2e", 0.1841, 0.25, 0.2643], ["N", "2e", 0.1305, 0.25, 0.8808], ["N", "2e", 0.3436, 0.25, 0.8658], ["N", "2e", 0.5543, 0.25, 0.8527], ["Cl", "2e", 0.7385, 0.25, 0.4481]], "relaxed_in": "r²SCAN", "starting_structure": "a calculated one, made by putting other elements into a structure from the Materials Project or the Crystallography Open Database and relaxing it with the learned potential PET-OMat"}, "values": {"refractive_index_at_long_wavelengths": 1.86, "electronic_permittivity": 3.45, "refractive_index_at_589_nm": 1.9, "refractive_index_at_589_nm_by_polarisation": {"along b": 1.66, "nearly perpendicular to the ab plane": 1.67, "at 6° from a": 2.29}, "birefringence_at_long_wavelengths": 0.577, "birefringence_at_589_nm": 0.633, "abbe_number": 31, "onset_of_direct_absorption_at_1_per_μm_eV": 5.79, "onset_above_band_gap_eV": 0.2, "onset_of_direct_absorption_at_10_per_μm_eV": 6.02, "direct_absorption_at_589_nm_per_μm": 0, "efficiency_of_an_ideal_solar_cell_0.5_μm_thick_by_direct_absorption_percent": 0.0}, "ground_state": {"method": "r²SCAN", "program": "dft", "energy_above_hull_meV_per_atom": 28, "magnetic_order": "none"}, "notes_on_the_results": {"notes": ["Every transition is moved up by 0.89 eV, which makes the least direct gap 5.79 eV, as in HSE06. The band gap in HSE06 is 5.59 eV, and without phonons nothing is absorbed between the two.", "The transition across r²SCAN's least direct gap, at a point near k = (0.07, 0, −0.41), is allowed: its Kane energy 2|p|²/m is 1.66 eV, as a mean over polarisations.", "Some polarisation reaches 1 per μm at 5.79 eV, and at 6.09 eV all of them do, a spread of 0.30 eV. The first polarisation lies at 7° from a and the last nearly perpendicular to the ab plane, 88° apart.", "Up to 13 eV, the mean ε₂, smoothed by 0.1 eV, has 5 peaks, of which the lowest in energy and the most prominent are 8.6 at 6.3 eV, 9.4 at 6.8 eV, 3.9 at 9.6 eV and 2.4 at 12.7 eV."]}, "run_times": {"this_property": ["HSE06 single point with band energies (10 atoms, 36 k-points, bands at 6 k-points): 9 s on 16 vCPUs (AMD EPYC).", "r²SCAN single point with independent-particle optics (10 atoms, 96 k-points, 48-point k-mesh for the optics, 77 bands, k·p interpolation between the k-points): 41 s on 4 vCPUs (Intel Xeon).", "r²SCAN single point with independent-particle optics (10 atoms, 96 k-points, 1 k-point for the optics, 32 empty bands): 12 s on 4 vCPUs (Intel Xeon).", "Together these used 5.9 vCPU-minutes."]}}